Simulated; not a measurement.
{"formula": "Ba2CoTiO6", "space_group": "C2/m", "property": "a calculation that gave no result", "of": {"calculation": "the phonons' Boltzmann equation", "settings": {"functional": "r2SCAN+U", "temperature": 300, "grain": 100}}, "method": {"name": "the phonons' Boltzmann equation, for the crystal as relaxed in r²SCAN+U (U = 2.3 eV on Co and 1.4 eV on Ti)", "program": "dft"}, "notes": ["The remaining notes are on the crystal's structure and ground state.", "In our tests on oxides, the gap in r²SCAN with a U missed measured ones by 0.5 eV on average, and was about as often too wide as too narrow.", "r²SCAN+U can choose the wrong magnetic order, or give one to a crystal that really has none.", "With a U, an order of the d orbitals can distort a crystal far more than it really does."], "caution": "Some of these results are doubtful; see the notes after them.", "structure": {"cell": {"a": 9.868, "b": 5.779, "c": 9.997, "beta": 110.73}, "sites": [["Ba", "4i", 0.1274, 0, 0.388], ["Ba", "4i", 0.2883, 0, 0.8565], ["Co", "2a", 0, 0, 0], ["Co", "2d", 0, 0.5, 0.5], ["Ti", "4i", 0.4051, 0, 0.2187], ["O", "4i", 0.1973, 0, 0.1265], ["O", "4i", 0.3956, 0, 0.6243], ["O", "8j", 0.0517, 0.2566, 0.8782], ["O", "8j", 0.1168, 0.2795, 0.6207]], "relaxed_in": "r²SCAN+U (U = 2.3 eV on Co and 1.4 eV on Ti)", "starting_structure": "a calculated one from the Alexandria database"}, "ground_state": {"method": "r²SCAN+U", "program": "dft", "energy_above_hull_meV_per_atom": 38, "magnetic_order": "antiferromagnetic", "kind_of_order_is_decided_in_this_method": false}, "notes_on_the_results": {"notes": ["Those differ slightly, which adds to the error of any difference between the runs, and can by itself fail a check.", "The conductivity isn't settled, since in 2 of the 18 pairs of displaced supercells the electrons settled with other magnetic moments than the crystal's at rest.", "The remaining notes are on the crystal's structure and ground state.", "The crystal's relaxation began in space group R-3m with 20 atoms in the primitive cell, and didn't keep that symmetry."]}, "run_times": {"this_calculation": ["Drawing of randomly displaced supercells: 3 s on 4 vCPUs (AMD EPYC).", "r²SCAN+U single point, with its SCF unconverged, 2 runs (200 atoms, spin-polarised): 35 min (4 k-points) and 1.8 h (9 k-points) on 32 vCPUs (AMD EPYC).", "r²SCAN+U single point, with its SCF unconverged (160 atoms, 4 k-points, spin-polarised): 22 min on 16 vCPUs (AMD EPYC).", "r²SCAN+U single point, 3 runs (spin-polarised): from 2.3 h (160 atoms, 4 k-points) to 3.9 h (200 atoms, 4 k-points) on 32 vCPUs, summing to 9.7 h.", "r²SCAN+U single point (160 atoms, 4 k-points, spin-polarised): 35 min on 16 vCPUs (Intel Xeon).", "r²SCAN+U single point, 35 runs (spin-polarised): from 59 s (120 atoms, 3 k-points) to 19 min (120 atoms, 12 k-points) on 16 vCPUs, summing to 3.5 h.", "r²SCAN+U single point (200 atoms, 4 k-points, spin-polarised): 13 min on 32 vCPUs (Intel Xeon).", "r²SCAN+U single point, out of memory (200 atoms, 9 k-points, spin-polarised): 15 s on 32 vCPUs (AMD EPYC).", "Together these used 464 vCPU-hours."]}}